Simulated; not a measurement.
{"formula": "SnIrSe", "space_group": "P2_1/c", "property": "refractive index and optical absorption", "method": {"name": "r²SCAN by independent particles, moved to HSE06's gap, without excitons, local fields, phonons or spin–orbit coupling", "program": "dft", "known_error": "In our tests on 54 crystals with direct gaps over 1.2 eV, it missed the refractive index measured below the gap by 3% on average, while Abbe numbers were about a quarter too high, and absorption near the edge was often only half the measured."}, "notes": ["If p, d or f levels of Ir form a band edge, spin–orbit coupling mixes them, which can brighten a weak or forbidden transition, though not one that parity forbids.", "The onsets share the error of HSE06's gap. In our tests on nine compounds of Pd, Pt or Ir without moments, none an oxide, fluoride or chloride, HSE06 missed the measured gap by 0.3 eV on average, either way.", "Coordinates of k are in the reciprocal axes of the conventional cell."], "caution": "Some of these results are doubtful; see the notes after them.", "structure": {"cell": {"a": 6.439, "b": 6.377, "c": 6.473, "beta": 113.08}, "sites": [["Sn", "4e", 0.142, 0.1392, 0.3804], ["Ir", "4e", 0.2891, 0.5062, 0.3026], ["Se", "4e", 0.3486, 0.6306, 0.6852]], "relaxed_in": "r²SCAN", "starting_structure": "a calculated one from the Alexandria database"}, "values": {"refractive_index_at_long_wavelengths": 4.12, "electronic_permittivity": 17.0, "refractive_index_at_589_nm": 4.8, "refractive_index_at_589_nm_by_polarisation": {"nearly perpendicular to the ab plane": 4.36, "along b": 4.97, "at 9° from a": 5.06}, "birefringence_at_long_wavelengths": 0.106, "birefringence_at_589_nm": 0.705, "abbe_number": null, "onset_of_direct_absorption_at_1_per_μm_eV": 1.39, "onset_above_band_gap_eV": 0.48, "onset_of_direct_absorption_at_10_per_μm_eV": 1.57, "direct_absorption_at_589_nm_per_μm": 26, "efficiency_of_an_ideal_solar_cell_0.5_μm_thick_by_direct_absorption_percent": 18.8}, "ground_state": {"method": "r²SCAN", "program": "dft", "energy_above_hull_meV_per_atom": 11, "magnetic_order": "none"}, "notes_on_the_results": {"notes": ["Every transition is moved up by 0.35 eV, which makes the least direct gap 1.37 eV, as in HSE06. The band gap in HSE06 is 0.91 eV, and without phonons nothing is absorbed between the two.", "The transition across r²SCAN's least direct gap, at the zone-boundary point k = (0.5, 0.5, −0.5), is forbidden or nearly so: its Kane energy 2|p|²/m is under 0.01 eV. The first transition at that point whose mean Kane energy is 1 eV or more lies 0.53 eV higher.", "The polarisations' onsets lie close together: their spread, from where one reaches 1 per μm to where all do, is 0.04 eV.", "Up to 8 eV, the mean ε₂, smoothed by 0.1 eV, has a peak of 20 at 4.1 eV.", "Light of 589 nm lies above the direct gap, so the index there is the real part of a complex one, which we haven't tested and which can change fast with the wavelength. The mean index doesn't rise from 656 nm to 486, where it is 4.82 and 4.57, so it has no Abbe number.", "Sunlight (AM1.5G) offers 52.1 mA/cm² above the band gap of 0.91 eV, of which a film 500 nm thick on a mirror, with no reflection at its front, absorbs 33.3 by direct transitions. With only the radiative loss of a perfect absorber with that gap, a film's efficiency would be 18.8%. With so indirect a gap a real film also absorbs with a phonon's help, as silicon does, and could be far more efficient.", "Spin–orbit coupling, which is left out, narrows the least direct gap by 0.24 eV, and may move the onsets by as much.", "The remaining notes are on the crystal's structure and ground state.", "At its size, the gap in r²SCAN is typically 20 to 40% too narrow, by our tests, and can be under half the real one."]}, "run_times": {"this_property": ["HSE06 single point with band energies (12 atoms, 72 k-points, bands at 6 k-points): 26 s on 16 vCPUs (AMD EPYC).", "HSE06 single point (12 atoms, 72 k-points): 28 s on 16 vCPUs (AMD EPYC).", "r²SCAN single point with independent-particle optics (12 atoms, 150 k-points, 75-point k-mesh for the optics, 162 bands, k·p interpolation between the k-points): 2.0 min on 4 vCPUs (AMD EPYC).", "r²SCAN single point with independent-particle optics (12 atoms, 150 k-points, 1 k-point for the optics, 38 empty bands): 41 s on 4 vCPUs (AMD EPYC).", "Together these used 25 vCPU-minutes."]}}